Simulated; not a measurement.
{"formula": "BaRuCrAs2", "space_group": "I4/mmm", "property": "random alloy", "of": {"alloy": "Ba(Ru1-xCrx)2As2", "x": 0.5}, "method": {"name": "r²SCAN on a special quasirandom cell of 50 atoms, at 0 K and without the entropy of mixing", "program": "The DFT code, and icet 4.0 for the arrangement", "known_error": "We have no test on such alloys, and in our tests on eight alloys of two metals, the mixing energy missed the measured or fitted one by 17 meV per atom on average, and by 48 in Cu–Au."}, "notes": ["In our tests on metals, r²SCAN made strong magnets' moments 14% too large on average, and gave moments to many that have no magnetic order, which can also shift a mixing energy.", "Without a U, r²SCAN's gap in a compound with moments on an open d shell can be several times too narrow, or missing.", "Spin–orbit coupling is left out, though it is strong on Ru, and can change or remove the moments, and with them the order and any gap.", "The distances are means over each shared site's 4 nearest atoms.", "r²SCAN puts the magnetic metals Cr, Fe and Co too low in energy beside many of their compounds, so one that has been made can seem unstable, most of all where that element is among its competing phases. In our tests, the formation energies of CoSb, Co₂P, Zr₂Co, HfCo₂, FeGe, FeSi and Cr₃Si lay about 0.1 to 0.2 eV per atom above measured ones, but those of Pt's alloys with Cr or Fe (CrPt₃, FePt, FePt₃ and Fe₃Pt) lay about as far below."], "structure": {"cell": {"a": 4.121, "c": 12.995}, "sites": [["Ba", "2a", 0, 0, 0], [{"Ru": 0.5, "Cr": 0.5}, "4d", 0, 0.5, 0.25], ["As", "4e", 0, 0, 0.3553]], "relaxed_in": "r²SCAN", "starting_structure": "one between the relaxed BaRu2As2 and BaCr2As2, both begun in the structure of BaRu2As2, which is a calculated one from the Materials Project"}, "values": {"mixing_energy_meV_per_atom": 45.9, "interaction_parameter_eV_per_shared_site": 0.459, "formation_energy_eV_per_atom": -0.733, "net_spin_moment_μB_per_atom": null, "mean_sizes_of_spin_moments_in_atomic_spheres_μB": {"Cr": 3.12, "Ru": 0.16}, "density_g_per_cm3": 6.62, "volume_Å3_per_atom": 22.07, "volume_above_vegards_law_percent": 0.1, "mean_nearest_neighbour_distances_Å": {"Ru–As": 2.43, "Cr–As": 2.52}}, "ground_state": {"method": "r²SCAN", "program": "dft", "energy_above_hull_meV_per_atom": 46}, "notes_on_the_results": {"notes": ["The mixing energy takes the end members on the cell's own k-points, and would be 45.8 meV per atom with them on their usual meshes. In our tests on small cells of metals, the k-points left errors of up to 4 meV per atom in the mixing energy.", "The cell's spins were started in the antiferromagnetic order that was found for BaCr2As2. No other start was tried, so a lower state may exist, and a real alloy's spins may be disordered. The mixing energy is taken from each end member's own lowest state, which for BaRu2As2 has no moments.", "The cell's net moment of 0.10 μB per atom doesn't count as a value, since it depends on how this one arrangement shares the atoms between the two directions of spin.", "The structure is the supercell's average, in BaRu2As2's symmetry, and the atoms lie up to 0.15 Å from its sites. A learned potential took the relaxation's first steps, and DFT finished it.", "The formation energy is relative to bcc Ba, antiferromagnetic bcc Cr, hcp Ru and black As (not its usual form)."]}, "run_times": {"this_property": ["r²SCAN single point, 5 runs (5 atoms): from 6 s (288 k-points, light settings) to 17 s (800 k-points) on 4 vCPUs (AMD EPYC), summing to 55 s.", "r²SCAN relaxation (5 atoms, 400 k-points, 5 steps): 15 s on 4 vCPUs (AMD EPYC).", "r²SCAN single point with band energies (5 atoms, 400 k-points, bands at 184 k-points): 28 s on 4 vCPUs (AMD EPYC).", "The learned potential PET-OMat, first guess at the structure, which DFT may not use (5 atoms): 6 s on 4 vCPUs (AMD EPYC).", "r²SCAN single point, 11 runs: from 8 s (5 atoms, 100 k-points, spin-polarised) to 40 s (5 atoms, 960 k-points) on 4 vCPUs (AMD EPYC), summing to 2.8 min.", "r²SCAN single point, 5 runs (spin-polarised): from 7 s (10 atoms, 144 k-points, light settings) to 6.5 min (50 atoms, 96 k-points) on 16 vCPUs (AMD EPYC), summing to 7.6 min.", "r²SCAN relaxation, 6 runs (spin-polarised): from 10 s (10 atoms, 160 k-points, 3 steps) to 7.2 min (50 atoms, 48 k-points, 6 steps) on 16 vCPUs (AMD EPYC), summing to 8.4 min.", "r²SCAN single point with band energies (10 atoms, 392 k-points, bands at 121 k-points, spin-polarised): 21 s on 16 vCPUs (AMD EPYC).", "The learned potential PET-OMat, relaxations of the shaken end members, with the choice of their supercell (50 atoms): 23 s on 4 vCPUs (AMD EPYC).", "icet and the learned potential PET-OMat, search for a special quasirandom structure, and its relaxation to start DFT from (50 atoms): 29 s on 4 vCPUs (AMD EPYC).", "Together these used 4.7 vCPU-hours.", "Its runs, timed or not, include those on its pure end members."]}}